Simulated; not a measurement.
{"formula": "CuO", "space_group": "P4_2/mmc", "property": "the optical frequencies, with the atoms that move in each", "method": {"name": "lattice dynamics at Γ, starting from the crystal as relaxed in PBE+D3", "program": "our DFT code", "run_in": "PBE+D3", "as_run": ["Our DFT code calculated the vibrations at Γ by perturbation theory in PBE+D3, for the relaxed crystal."], "in_general": "The harmonic frequencies at the zone centre of the primitive cell are calculated in the ground state's own method and magnetic order, for a metal or an insulator. They leave out the longitudinal shift, anharmonicity and the rest of the zone, so they can't show that a crystal is stable. Against 15 or more crystals' measurements, r²SCAN's and HSE06's highest frequency was typically 2 or 3% off, more if soft. Our DFT code gives the force constants, or VASP the forces on displaced atoms, from which our own scripts take them. The scripts impose the crystal's symmetry and the acoustic sum rule, and find the modes."}, "notes": ["Our DFT code calculated the vibrations at Γ by perturbation theory in PBE+D3, for the relaxed crystal."], "values": {"lowest_optical_vibration_at_Γ_in_cm⁻¹": 172, "highest_vibration_at_Γ_without_the_longitudinal_shift_in_cm⁻¹": 530}, "structure": {"cell": {"a": 2.911, "c": 5.143}, "sites": [["Cu", "2c", 0, 0.5, 0], ["O", "2e", 0, 0, 0.25]], "relaxed_in": "PBE+D3", "starting_structure": "a measured one from the Crystallography Open Database"}, "notes_on_the_results": {"notes": ["Optical vibrations at Γ in cm⁻¹, each with the element that has the largest share of its kinetic energy: 172 (×2, 94% Cu), 292 (100% Cu), 303 (×2, 100% O), 469 (×2, 74% O), 506 (80% O), 530 (100% O).", "Each element's frequency in cm⁻¹, if one of its atoms moved in every primitive cell, all in step, with the other atoms held, as a root mean square over sites and directions: Cu 226 and O 407. That leaves out the forces between an atom and its own copies, the nearest 2.9 Å away, so an atom that moved alone could be far faster. The root mean square of all the frequencies at Γ, with the three acoustic ones as zero, is 330 cm⁻¹."]}, "run_times": {"this_calculation": ["Our DFT code, PBE+D3 DFPT Γ-point phonons with their ground state (4 atoms, 4,356 k-points): 92 s on 16 vCPUs (AMD EPYC)."]}}